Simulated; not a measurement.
{"formula": "ZnInGaO4", "space_group": "Cmcm", "property": "point defect", "of": {"defect": "In on Zn's site"}, "method": {"name": "r²SCAN supercell at one k-point, searched from several starting structures in PBEsol, relaxed in VASP, given its energies by single points in our DFT code, corrected for its size, and set against HSE06's band edges", "program": "VASP 6.6.1 for the supercells' structures, with our DFT code for their energies, our DFT code for the band edges and the permittivity, and pydefect 0.10.1 for the correction", "known_error": "This sort of defect wasn't checked systematically, but donors' levels deeper than 0.1 eV were 0.4 eV from measured ones on average, and anion vacancies' 0.6 eV; formation energies were 0.5 eV off for Schottky and Frenkel pairs, nearly all in halides, and a like calculation of neutral oxygen vacancies was 0.8 eV off. All those tests but the oxygen vacancies' had VASP's energies for the supercells, and not our DFT code's. The cells weren't relaxed again in our DFT code, which would usually change the energies only slightly."}, "notes": ["Charges from +1 to −1 were calculated, in a supercell of 84 atoms whose images lie 9.8 Å apart. There, at one mean-value k-point, away from Γ, VASP relaxed eight defect structures with PBEsol, and then, with r²SCAN, the best at each charge that the defect held. A relaxation stops, often at its first step in the second functional, once it is predicted to gain under 4 meV more in the first or 8 meV in the second, and that gain is counted. One that runs out of steps may have up to 50 meV left. The size correction (after Kumagai and Oba) uses a static permittivity of 9 to 23 by axis.", "The remaining notes are on the crystal's structure and ground state.", "The gap of an oxide of Zn, Cd, In or tetravalent Sn in r²SCAN is often half the real one."], "caution": "Some of these results are doubtful; see the notes after them.", "structure": {"cell": {"a": 5.797, "b": 8.96, "c": 6.419}, "sites": [["Zn", "4c", 0, 0.3383, 0.25], ["In", "4a", 0, 0, 0], ["Ga", "4c", 0, 0.6536, 0.25], ["O", "8f", 0, 0.2367, 0.5119], ["O", "8g", 0.2389, 0.5086, 0.25]], "relaxed_in": "r²SCAN", "starting_structure": "a calculated one from the Alexandria database"}, "values": {"host_band_gap_eV": 2.74, "stable_charges": [1, 0], "further_charges_may_be_stable": true, "transition_levels": [{"charges": "+1/0", "above_valence_band_eV": 2.72, "below_conduction_band_eV": 0.02, "kind": "shallow donor"}], "formation_energy_with_fermi_level_at_valence_band_top_eV": {"+1": -2.21, "0": 0.51}, "formation_energy_with_fermi_level_in_mid_gap_eV": -0.84, "growth_for_these_energies": {"favours_the_defect": "most", "chemical_potentials_from_elements_at_0_K_eV": {"In": 0.0, "Zn": -0.19}, "in_equilibrium_with": ["the phases into which the crystal would decompose, in its place", "elemental In", "solid In₂O₃ from the Materials Project", "solid ZnGa₂O₄ from the Materials Project"]}, "opposite_growth": {"chemical_potentials_from_elements_at_0_K_eV": {"In": -2.98, "Zn": -2.17}, "in_equilibrium_with": ["the phases into which the crystal would decompose, in its place", "O₂ gas at 1000 K and 1 bar", "solid ZnO from the Materials Project", "solid ZnGa₂O₄ from the Materials Project"], "adds_to_formation_energy_eV": 0.99}}, "ground_state": {"method": "r²SCAN", "program": "our DFT code", "energy_above_hull_meV_per_atom": 62, "magnetic_order": "none"}, "notes_on_the_results": {"notes": ["Aligned by the mean electrostatic potential, HSE06's valence-band top lies 0.87 eV below r²SCAN's, and its conduction-band bottom 0.28 eV above r²SCAN's, whose gap is 1.59 eV with the supercell's settings. Unless it is said below, a deep level stays put while those edges move, so its depth changes by that edge's shift.", "The formation energies and levels are from single points in our DFT code with r²SCAN, at the same k-point, on the structures that VASP relaxed: the perfect cell's and the defect's at a charge of +1. The elements' energies are our DFT code's too, as the chemical potentials are. The structures, the spins, the orbitals that decide which states count and the band masses are VASP's. So are r²SCAN's own gap and band edges above.", "The level (+1/0) is shallow: no deeper state of its electron was found by a search that began in PBEsol, and a hydrogen-like model with a calculated band mass of 0.22 free-electron masses binds it by roughly 0.021 eV.", "At a charge of +1, it has 4 O at 1.99 to 2.12 Å, where Zn had 4 O at 1.91 to 2.06 Å.", "These energies put the crystal 62 meV per atom above its competing phases of other formulas, so it is taken as level with them, which narrows the chemical potentials' range or fixes them.", "At a charge of −1 the extra electrons spread widely from each of the search's usual starting structures that settled in PBEsol, whose conduction band lies too low. So four distorted starting structures were relaxed again at a k-point where that band lies 0.96 eV higher. None gave a settled structure with those electrons localised in the gap. A DX centre isn't ruled out.", "O₂ is taken as no richer than at 1000 K and 1 bar, and all else is at 0 K. With the Fermi level less than 2.21 eV above the valence-band top its energy is below zero, so it would form until it had pushed the Fermi level back. No growth is in equilibrium with so unstable a crystal. Its own atoms' chemical potentials are on average 0.06 eV higher than those that are used, and one element's may be several times that, which would shift the formation energies, but not the levels.", "Only the nearest neighbours are listed, so longer bonds may be left out. HSE06 often makes so wide a gap too narrow, by a few tenths of an eV or, in the widest, by over 2 eV, so levels may lie further from one edge or both than is given, and one just inside the true gap may be missed. The edges' error also passes into the formation energies of charged states, and of those with a shallow or localised carrier.", "The remaining notes are on the crystal's structure and ground state.", "Another structure of this formula, one from the Materials Project in space group R3m, lies 40 meV per atom below the crystal."]}, "run_times": {"this_property": ["Our DFT code, r²SCAN single point, 3 runs: from 9 s (14 atoms, 60 k-points) to 33 s (84 atoms, 1 k-point) on 4 vCPUs, summing to 69 s.", "Our DFT code, HSE06 single point (14 atoms, 64 k-points): 37 s on 16 vCPUs (AMD EPYC).", "Our DFT code, r²SCAN single point with band energies (14 atoms, 180 k-points, bands at 4 k-points): 11 s on 4 vCPUs (AMD EPYC).", "Our DFT code, r²SCAN DFPT Γ-point phonons, permittivity and Born charges with their ground state (14 atoms, 96 k-points, further k-points of its own for the field's response): 45 s on 16 vCPUs (AMD EPYC).", "pydefect, finite-size charge corrections, 7 runs: 3 s each on 4 vCPUs (AMD EPYC), summing to 21 s.", "Its runs, timed or not, include those on the perfect crystal, and any on an element, but not those behind its hull of competing phases."]}}